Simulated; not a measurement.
{"material": "FeB₄ on Si(110)", "family": "metallic compounds on silicon and germanium", "design": {"semiconductor": "Si", "face": "(110)", "contact": "FeB4"}, "name": "FeB₄ on Si(110)", "semiconductor": "Si", "semiconductor_face": "(110)", "contact": "FeB4", "contact_structure": "relaxed from COD 1512396", "contact_space_group": "Pnnm", "spin": "none, so any magnetic order is left out", "terminating_element": null, "segregated_element": null, "method": "Periodic cells of alternating semiconductor and contact, each with two interfaces and its own orientation of the contact, which takes the strain. The learned potential PET-MAD chose each cell's endings and arrangement. Our DFT code then relaxed all but the semiconductor's middle in r²SCAN (PAW, 480 eV). A barrier joins r²SCAN's Fermi level to the bulk's HSE06 band edges through the electrostatic potential in that middle, with spin–orbit coupling in the valence edge. It and the interface energy are means of the cell's two interfaces. The interface energy is against the bulk semiconductor and the strained contact, whose strain energy is the learned potential's, at the chemical potentials given, which are in the middle of any range that is left free, and against the pure element for any added atoms. That with no reservoir has each cell at the potentials that favour it least, of those that the two crystals allow. A relaxation has settled once its forces are under 0.12 eV/Å and the next step promises under 0.03 eV, or once they are under 0.35 eV/Å and two steps have gained under 0.03 eV.", "check_against_measurements": {"summary": "This method failed its comparison with measurements on such contacts. Against published barriers of 12 compound contacts on Si and Ge, half of them sputtered nitrides and most with one reading, it was 0.30 eV off (root mean square). The difference between two contacts was 0.36 eV off, which is worse than the 0.26 eV of predicting none, and had the right sign in only 7 of 18 pairs that differ by 0.2 eV or more. Three of the nitrides, including the worst miss, had an amorphous layer at the interface, which the calculation lacks, but it fails without them too. SiGe and interface energies are unchecked. So these values are this method's, and aren't known to be a real contact's.", "properties": {}}, "notes": ["every interface is clean and at 0 K; the search lets the outer 3 to 4 Å of each crystal mix, which for a reactive metal can take up most or all of the contact, as that may be only 11 Å thick", "the search is short and can miss the lowest arrangement, and the barriers have no image lowering or band bending", "the k-mesh is shifted to leave out the zone's centre, so states at a band's very edge aren't sampled; a negative barrier means that the Fermi level lies in the band, and its size is rough", "VASP supplied the band edges' small steps from the k-mesh to the true extrema, and the spin–orbit shift"], "caution": "Some of these results are doubtful; see the notes after them.", "electron_barrier_eV": 0.5, "hole_barrier_eV": 0.62, "hse06_band_gap_eV": 1.12, "interface_energy_J_per_m2": 1.25, "interface_energy_with_no_reservoir_J_per_m2": 1.45, "values_are": "means over the cells", "cells_without_a_result": 0, "barrier_standard_error_eV": 0.07, "barrier_standard_error_is": "from the 0.14 eV by which such a contact's cells usually scatter", "chemical_potentials_against_the_elements_eV": {"Si": 0.0, "Fe": -0.23, "B": -0.06}, "cells": [{"contact_face": "(011)", "contact_strains_percent": [3.9, -1.6], "area_angstrom2": 83.7, "formula": "B120Fe38Si104", "electron_barrier_eV": 0.48, "hole_barrier_eV": 0.64, "interface_energy_J_per_m2": 1.03, "k_mesh": [4, 4, 1], "largest_force_eV_per_angstrom": 0.172, "relaxation_settled": true, "thickest_mixed_layer_angstrom": 0.7, "contact_atoms": 158, "contact_atoms_over_3.6_angstrom_from_the_semiconductors": 92, "structure_from_the_learned_potential": {"lattice_angstrom": [[7.693, 0.0, 0.0], [0.0, 10.879, 0.0], [-0.667, -0.541, 38.551]], "species": ["Fe", "Fe", "Fe", "Fe", "Fe", "Fe", "B", "B", "B", "B", "B", "B", "B", "B", "B", "B", "B", "B", "B", "B", "B", "B", "B", "B", "B", "B", "B", "B", "B", "B", "Fe", "Fe", "Fe", "Fe", "Fe", "Fe", "Si", "Si", "Si", "Si", "Si", "Si", "Si", "Si", "Fe", "Si", "Si", "Si", "Si", "Si", "Si", "Si", "Si", "Si", "Si", "Si", "Si", "Si", "Si", "Si", "Si", "Si", "Si", "Si", "Si", "Si", "Si", "Si", "Si", "Si", "Si", "Si", "Si", "Si", "Si", "Si", "Si", "Si", "Si", "Si", "Si", "Si", "Si", "Si", "Si", "Si", "Si", "Si", "Si", "Si", "Si", "Si", "Si", "Si", "Si", "Si", "Si", "Si", "Si", "Si", "Si", "Si", "Si", "Si", "Si", "Si", "Si", "Si", "Si", "Si", "Si", "Si", "Si", "Si", "Si", "Si", "Si", "Si", "Si", "Si", "Si", "Si", "Si", "Si", "Si", "Si", "Si", "Si", "Si", "Si", "Si", "Si", "Si", "Si", "Fe", "Si", "Si", "Si", "Si", "Si", "Si", "Si", "Fe", "Fe", "Fe", "Fe", "Fe", "Fe", "B", "B", "B", "B", "B", "B", "B", "B", "B", "B", "B", "B", "B", "B", "B", "B", "B", "B", "B", "B", "B", "B", "B", "B", "Fe", "Fe", "Fe", "Fe", "Fe", "Fe", "B", "B", "B", "B", "B", "B", "B", "B", "B", "B", "B", "B", "B", "B", "B", "B", "B", "B", "B", "B", "B", "B", "B", "B", "Fe", "Fe", "Fe", "Fe", "Fe", "Fe", "B", "B", "B", "B", "B", "B", "B", "B", "B", "B", "B", "B", "B", "B", "B", "B", "B", "B", "B", "B", "B", "B", "B", "B", "Fe", "Fe", "Fe", "Fe", "Fe", "Fe", "B", "B", "B", "B", "B", "B", "B", "B", "B", "B", "B", "B", "B", "B", "B", "B", "B", "B", "B", "B", "B", "B", "B", "B"], "cartesian_positions_angstrom": [[7.044, 5.045, -15.419], [1.872, 1.422, -15.418], [5.709, 1.406, -15.391], [3.182, 5.02, -15.361], [4.458, 8.644, -15.345], [0.626, 8.643, -15.339], [7.575, 1.443, -14.643], [2.53, 3.15, -14.628], [5.069, 10.413, -14.612], [5.067, 5.04, -14.606], [0.026, 6.748, -14.579], [2.491, 8.688, -14.555], [6.821, 3.074, -14.507], [6.355, 9.124, -14.451], [3.758, 1.888, -14.434], [1.688, 10.342, -14.421], [4.311, 6.661, -14.404], [1.305, 5.52, -14.397], [0.906, 2.6, -13.914], [6.099, 6.169, -13.832], [6.487, 0.089, -13.837], [3.965, 3.69, -13.826], [3.451, 9.909, -13.816], [1.489, 7.308, -13.745], [0.098, 9.784, -13.683], [0.157, 4.253, -13.649], [5.239, 2.468, -13.617], [5.415, 7.778, -13.538], [2.647, 0.654, -13.49], [2.775, 6.059, -13.432], [4.585, 0.639, -13.107], [7.322, 7.948, -13.061], [3.46, 7.936, -13.014], [2.036, 4.167, -13.013], [5.879, 4.166, -12.98], [0.602, 0.672, -12.982], [3.911, 4.841, -11.942], [6.389, 2.11, -11.858], [1.616, 2.301, -11.754], [3.915, 9.824, -11.726], [1.654, 7.855, -11.652], [0.287, 9.721, -11.598], [0.038, 4.238, -11.579], [5.741, 8.329, -11.494], [6.017, 10.791, -11.21], [3.824, 5.524, -9.669], [3.891, 10.864, -9.646], [5.726, 6.885, -9.611], [1.949, 1.35, -9.625], [1.86, 6.782, -9.583], [7.623, 5.487, -9.592], [5.838, 1.418, -9.576], [0.03, 10.83, -9.484], [3.848, 4.111, -7.766], [1.94, 2.742, -7.732], [3.855, 9.517, -7.701], [1.928, 8.162, -7.68], [0.012, 4.096, -7.705], [5.765, 8.163, -7.656], [5.778, 2.762, -7.684], [0.003, 9.481, -7.604], [5.77, 6.786, -5.757], [5.763, 1.359, -5.773], [1.94, 6.791, -5.767], [1.93, 1.385, -5.786], [0.007, 0.022, -5.747], [0.008, 5.441, -5.767], [3.838, 0.004, -5.778], [3.854, 5.425, -5.786], [0.0, 9.519, -3.846], [0.0, 4.08, -3.846], [3.846, 9.519, -3.846], [3.846, 4.08, -3.846], [1.923, 2.72, -3.846], [1.923, 8.159, -3.846], [5.77, 2.72, -3.846], [5.77, 8.159, -3.846], [1.923, 1.36, -1.923], [1.923, 6.8, -1.923], [5.77, 1.36, -1.923], [5.77, 6.8, -1.923], [3.846, 5.44, -1.923], [3.846, 0.0, -1.923], [0.0, 5.44, -1.923], [0.0, 0.0, -1.923], [3.846, 4.08, 0.0], [3.846, 9.519, 0.0], [0.0, 4.08, 0.0], [0.0, 9.519, 0.0], [5.77, 8.159, 0.0], [5.77, 2.72, 0.0], [1.923, 8.159, 0.0], [1.923, 2.72, 0.0], [5.77, 6.8, 1.923], [5.77, 1.36, 1.923], [1.923, 6.8, 1.923], [1.923, 1.36, 1.923], [0.0, 0.0, 1.923], [0.0, 5.44, 1.923], [3.846, 0.0, 1.923], [3.846, 5.44, 1.923], [0.0, 9.519, 3.846], [0.0, 4.08, 3.846], [3.846, 9.519, 3.846], [3.846, 4.08, 3.846], [1.923, 2.72, 3.846], [1.923, 8.159, 3.846], [5.77, 2.72, 3.846], [5.77, 8.159, 3.846], [1.906, 1.32, 5.736], [1.926, 6.82, 5.786], [5.785, 1.33, 5.754], [5.76, 6.834, 5.802], [3.848, 5.469, 5.737], [3.848, -0.014, 5.795], [-0.011, 5.476, 5.758], [-0.005, -0.053, 5.798], [3.842, 3.978, 7.544], [1.87, 2.741, 7.59], [5.806, 2.711, 7.649], [1.953, 8.162, 7.74], [7.686, 9.472, 7.762], [7.679, 4.124, 7.672], [5.727, 8.166, 7.778], [3.834, 9.556, 7.78], [3.888, 5.267, 9.436], [1.925, 1.419, 9.486], [2.003, 6.711, 9.599], [5.824, 1.376, 9.574], [0.022, 10.896, 9.627], [0.02, 5.471, 9.609], [5.706, 6.725, 9.665], [3.831, 0.095, 9.685], [3.948, 3.927, 11.477], [3.678, 6.204, 11.461], [1.678, 2.504, 11.546], [0.222, 4.295, 11.613], [5.7, 2.457, 11.648], [1.889, 7.725, 11.692], [7.611, 10.184, 11.898], [5.656, 7.405, 11.938], [3.251, 10.502, 11.967], [7.566, 8.13, 12.936], [3.693, 8.158, 12.999], [2.326, 4.335, 12.992], [1.268, 0.72, 13.03], [6.152, 4.396, 13.01], [5.024, 0.76, 13.094], [6.956, 0.763, 13.43], [6.851, 6.239, 13.471], [4.216, 4.517, 13.537], [4.384, 9.831, 13.598], [1.836, 2.476, 13.632], [1.704, 8.111, 13.687], [3.491, 6.131, 13.712], [0.429, 4.969, 13.705], [6.139, 2.384, 13.779], [5.626, 8.582, 13.83], [3.111, 1.263, 13.85], [0.975, 9.699, 13.888], [0.598, 6.776, 14.386], [0.224, 1.961, 14.391], [5.3, 5.637, 14.412], [3.249, 3.159, 14.431], [5.827, 10.398, 14.452], [2.784, 9.223, 14.504], [1.883, 5.534, 14.532], [7.11, 3.584, 14.536], [4.528, 1.871, 14.583], [4.527, 7.249, 14.604], [7.058, 9.119, 14.615], [2.023, 10.841, 14.657], [1.301, 3.643, 15.287], [5.137, 3.647, 15.32], [2.542, 7.243, 15.376], [3.892, 10.878, 15.4], [0.034, 10.872, 15.386], [6.399, 7.25, 15.383], [5.706, 10.815, 16.216], [0.527, 7.181, 16.193], [3.11, 3.579, 16.187], [3.123, 8.973, 16.239], [5.683, 5.368, 16.183], [0.556, 1.751, 16.183], [4.857, 1.604, 16.378], [7.407, 8.842, 16.387], [2.27, 5.234, 16.335], [1.85, 0.412, 16.397], [4.398, 7.642, 16.382], [6.978, 4.032, 16.337], [4.538, 9.531, 17.022], [7.095, 5.904, 16.993], [1.971, 2.291, 16.989], [1.519, 8.334, 17.011], [4.102, 4.712, 16.988], [6.67, 1.103, 17.006], [3.265, 0.952, 17.179], [5.818, 8.196, 17.176], [0.695, 4.571, 17.136], [0.703, 9.994, 17.179], [3.264, 6.36, 17.165], [5.832, 2.764, 17.148], [6.382, 9.939, 17.992], [1.255, 6.315, 17.969], [3.818, 2.709, 17.971], [2.538, 9.946, 17.992], [5.1, 6.315, 17.976], [-0.025, 2.705, 17.966], [4.372, 9.914, 18.791], [6.94, 6.287, 18.776], [1.807, 2.674, 18.767], [1.834, 8.056, 18.786], [4.402, 4.441, 18.777], [6.968, 0.813, 18.775], [3.551, 0.687, 18.95], [6.115, 7.934, 18.954], [0.987, 4.319, 18.932], [0.552, 10.365, 18.955], [3.115, 6.732, 18.948], [5.684, 3.12, 18.938], [3.241, 8.624, 19.599], [5.811, 5.006, 19.586], [0.682, 1.378, 19.582], [0.247, 7.425, 19.598], [2.813, 3.808, 19.584], [5.374, 0.182, 19.589], [1.96, 0.052, 19.762], [4.522, 7.303, 19.76], [7.093, 3.685, 19.746], [7.121, 9.069, 19.769], [1.991, 5.45, 19.757], [4.554, 1.832, 19.75], [5.106, 9.04, 20.562], [-0.017, 5.427, 20.559], [2.544, 1.806, 20.548], [1.264, 9.035, 20.568], [3.829, 5.422, 20.563], [6.393, 1.796, 20.544], [3.095, 8.98, 21.389], [5.663, 5.38, 21.362], [0.528, 1.75, 21.355], [0.549, 7.166, 21.384], [3.106, 3.549, 21.37], [5.66, 10.796, 21.363], [2.259, 10.646, 21.531], [4.826, 7.031, 21.544], [7.409, 3.41, 21.519], [6.954, 9.453, 21.544], [1.838, 5.832, 21.545], [4.389, 2.209, 21.525], [1.954, 7.706, 22.193], [4.525, 4.096, 22.159], [7.071, 0.455, 22.153], [6.66, 6.516, 22.18], [1.518, 2.9, 22.148], [4.071, 10.147, 22.158], [0.676, 10.005, 22.345], [3.245, 6.368, 22.362], [5.807, 2.764, 22.303], [5.821, 8.165, 22.34], [0.708, 4.557, 22.343], [3.225, 0.93, 22.333]]}, "structure_relaxed_in_r2scan": {"lattice_angstrom": [[7.693, 0.0, 0.0], [0.0, 10.879, 0.0], [-0.783, -0.579, 38.582]], "species": ["Fe", "Fe", "Fe", "Fe", "Fe", "Fe", "B", "B", "B", "B", "B", "B", "B", "B", "B", "B", "B", "B", "B", "B", "B", "B", "B", "B", "B", "B", "B", "B", "B", "B", "Fe", "Fe", "Fe", "Fe", "Fe", "Fe", "Si", "Si", "Si", "Si", "Si", "Si", "Si", "Si", "Fe", "Si", "Si", "Si", "Si", "Si", "Si", "Si", "Si", "Si", "Si", "Si", "Si", "Si", "Si", "Si", "Si", "Si", "Si", "Si", "Si", "Si", "Si", "Si", "Si", "Si", "Si", "Si", "Si", "Si", "Si", "Si", "Si", "Si", "Si", "Si", "Si", "Si", "Si", "Si", "Si", "Si", "Si", "Si", "Si", "Si", "Si", "Si", "Si", "Si", "Si", "Si", "Si", "Si", "Si", "Si", "Si", "Si", "Si", "Si", "Si", "Si", "Si", "Si", "Si", "Si", "Si", "Si", "Si", "Si", "Si", "Si", "Si", "Si", "Si", "Si", "Si", "Si", "Si", "Si", "Si", "Si", "Si", "Si", "Si", "Si", "Si", "Si", "Si", "Si", "Fe", "Si", "Si", "Si", "Si", "Si", "Si", "Si", "Fe", "Fe", "Fe", "Fe", "Fe", "Fe", "B", "B", "B", "B", "B", "B", "B", "B", "B", "B", "B", "B", "B", "B", "B", "B", "B", "B", "B", "B", "B", "B", "B", "B", "Fe", "Fe", "Fe", "Fe", "Fe", "Fe", "B", "B", "B", "B", "B", "B", "B", "B", "B", "B", "B", "B", "B", "B", "B", "B", "B", "B", "B", "B", "B", "B", "B", "B", "Fe", "Fe", "Fe", "Fe", "Fe", "Fe", "B", "B", "B", "B", "B", "B", "B", "B", "B", "B", "B", "B", "B", "B", "B", "B", "B", "B", "B", "B", "B", "B", "B", "B", "Fe", "Fe", "Fe", "Fe", "Fe", "Fe", "B", "B", "B", "B", "B", "B", "B", "B", "B", "B", "B", "B", "B", "B", "B", "B", "B", "B", "B", "B", "B", "B", "B", "B"], "cartesian_positions_angstrom": [[7.12, 5.059, -15.479], [1.93, 1.412, -15.432], [5.761, 1.393, -15.432], [3.249, 5.021, -15.383], [4.524, 8.631, -15.386], [0.67, 8.664, -15.388], [7.629, 1.488, -14.675], [2.608, 3.14, -14.627], [5.171, 10.389, -14.64], [5.157, 5.015, -14.603], [0.107, 6.734, -14.583], [2.545, 8.686, -14.597], [6.88, 3.1, -14.522], [6.428, 9.109, -14.486], [3.808, 1.862, -14.438], [1.751, 10.323, -14.45], [4.376, 6.629, -14.396], [1.362, 5.518, -14.409], [0.956, 2.616, -13.914], [6.185, 6.109, -13.799], [6.554, 0.105, -13.848], [4.024, 3.684, -13.821], [3.522, 9.875, -13.865], [1.531, 7.303, -13.708], [0.151, 9.777, -13.699], [0.168, 4.289, -13.636], [5.276, 2.416, -13.62], [5.473, 7.742, -13.563], [2.714, 0.62, -13.503], [2.844, 6.04, -13.432], [4.634, 0.577, -13.155], [7.344, 7.942, -13.118], [3.5, 7.909, -13.07], [2.068, 4.179, -13.062], [5.887, 4.085, -12.966], [0.717, 0.652, -13.083], [3.94, 4.734, -11.897], [6.451, 2.034, -11.872], [1.558, 2.319, -11.74], [3.913, 9.798, -11.746], [1.686, 7.916, -11.64], [0.303, 9.744, -11.6], [0.02, 4.19, -11.544], [5.761, 8.329, -11.512], [5.996, 10.732, -11.196], [3.828, 5.491, -9.661], [3.894, 10.843, -9.652], [5.732, 6.874, -9.637], [1.963, 1.352, -9.642], [1.874, 6.79, -9.598], [7.643, 5.477, -9.598], [5.849, 1.397, -9.566], [0.025, 10.876, -9.45], [3.84, 4.101, -7.744], [1.934, 2.725, -7.731], [3.858, 9.514, -7.705], [1.938, 8.154, -7.685], [0.003, 4.085, -7.705], [5.77, 8.154, -7.669], [5.764, 2.757, -7.683], [0.012, 9.48, -7.613], [5.77, 6.788, -5.762], [5.761, 1.357, -5.775], [1.937, 6.79, -5.769], [1.93, 1.379, -5.785], [0.007, 0.015, -5.751], [0.007, 5.435, -5.771], [3.84, -0.002, -5.781], [3.852, 5.428, -5.784], [0.0, 9.519, -3.846], [0.0, 4.08, -3.846], [3.846, 9.519, -3.846], [3.846, 4.08, -3.846], [1.923, 2.72, -3.846], [1.923, 8.159, -3.846], [5.77, 2.72, -3.846], [5.77, 8.159, -3.846], [1.923, 1.36, -1.923], [1.923, 6.8, -1.923], [5.77, 1.36, -1.923], [5.77, 6.8, -1.923], [3.846, 5.44, -1.923], [3.846, 0.0, -1.923], [0.0, 5.44, -1.923], [0.0, 0.0, -1.923], [3.846, 4.08, 0.0], [3.846, 9.519, 0.0], [0.0, 4.08, 0.0], [0.0, 9.519, 0.0], [5.77, 8.159, 0.0], [5.77, 2.72, 0.0], [1.923, 8.159, 0.0], [1.923, 2.72, 0.0], [5.77, 6.8, 1.923], [5.77, 1.36, 1.923], [1.923, 6.8, 1.923], [1.923, 1.36, 1.923], [0.0, 0.0, 1.923], [0.0, 5.44, 1.923], [3.846, 0.0, 1.923], [3.846, 5.44, 1.923], [0.0, 9.519, 3.846], [0.0, 4.08, 3.846], [3.846, 9.519, 3.846], [3.846, 4.08, 3.846], [1.923, 2.72, 3.846], [1.923, 8.159, 3.846], [5.77, 2.72, 3.846], [5.77, 8.159, 3.846], [1.913, 1.322, 5.738], [1.928, 6.82, 5.787], [5.787, 1.337, 5.754], [5.768, 6.835, 5.807], [3.855, 5.467, 5.744], [3.856, -0.012, 5.799], [-0.005, 5.468, 5.768], [-0.002, -0.044, 5.79], [3.848, 3.987, 7.562], [1.886, 2.736, 7.598], [5.807, 2.708, 7.657], [1.955, 8.171, 7.728], [7.695, 9.486, 7.744], [7.689, 4.116, 7.686], [5.738, 8.171, 7.778], [3.841, 9.563, 7.783], [3.862, 5.334, 9.422], [1.959, 1.413, 9.494], [1.992, 6.75, 9.603], [5.844, 1.386, 9.591], [0.047, 10.899, 9.612], [0.031, 5.477, 9.613], [5.722, 6.716, 9.655], [3.866, 0.077, 9.706], [3.859, 3.874, 11.428], [3.734, 6.134, 11.545], [1.583, 2.479, 11.538], [0.208, 4.276, 11.603], [5.611, 2.447, 11.652], [1.964, 7.943, 11.61], [7.685, 10.135, 11.846], [5.682, 7.388, 11.942], [3.2, 10.38, 11.921], [7.597, 8.13, 12.93], [3.7, 8.145, 13.054], [2.301, 4.328, 13.032], [1.22, 0.714, 13.069], [6.126, 4.387, 13.022], [5.0, 0.743, 13.109], [6.917, 0.732, 13.424], [6.817, 6.241, 13.477], [4.198, 4.565, 13.446], [4.381, 9.819, 13.587], [1.827, 2.46, 13.636], [1.705, 8.034, 13.653], [3.457, 6.139, 13.678], [0.406, 4.965, 13.671], [6.096, 2.38, 13.77], [5.622, 8.533, 13.821], [3.088, 1.235, 13.808], [0.964, 9.658, 13.867], [0.553, 6.766, 14.387], [0.188, 1.938, 14.384], [5.292, 5.628, 14.4], [3.216, 3.158, 14.416], [5.828, 10.376, 14.416], [2.753, 9.187, 14.506], [1.835, 5.52, 14.536], [7.077, 3.554, 14.535], [4.472, 1.862, 14.565], [4.498, 7.21, 14.615], [7.021, 9.074, 14.611], [2.007, 10.78, 14.642], [1.27, 3.61, 15.305], [5.112, 3.607, 15.328], [2.512, 7.227, 15.398], [3.862, 10.864, 15.407], [0.011, 10.87, 15.362], [6.351, 7.21, 15.44], [5.67, 10.803, 16.2], [0.488, 7.15, 16.189], [3.078, 3.571, 16.175], [3.098, 8.944, 16.24], [5.656, 5.326, 16.18], [0.541, 1.717, 16.174], [4.806, 1.596, 16.356], [7.35, 8.818, 16.377], [2.219, 5.226, 16.323], [1.828, 0.364, 16.381], [4.363, 7.59, 16.382], [6.956, 3.985, 16.329], [4.496, 9.535, 17.02], [7.049, 5.88, 17.002], [1.936, 2.285, 16.984], [1.491, 8.289, 17.014], [4.084, 4.677, 16.987], [6.661, 1.059, 16.995], [3.226, 0.94, 17.16], [5.772, 8.177, 17.18], [0.66, 4.558, 17.131], [0.675, 9.955, 17.159], [3.231, 6.332, 17.161], [5.814, 2.723, 17.128], [6.346, 9.928, 17.98], [1.217, 6.291, 17.976], [3.787, 2.685, 17.965], [2.502, 9.92, 17.992], [5.06, 6.28, 17.982], [-0.05, 2.662, 17.957], [4.326, 9.888, 18.801], [6.892, 6.246, 18.79], [1.769, 2.641, 18.779], [1.785, 8.025, 18.797], [4.361, 4.403, 18.791], [6.931, 0.779, 18.785], [3.504, 0.67, 18.951], [6.07, 7.908, 18.965], [0.953, 4.298, 18.942], [0.517, 10.318, 18.956], [3.08, 6.692, 18.961], [5.659, 3.077, 18.939], [3.188, 8.602, 19.602], [5.765, 4.98, 19.587], [0.638, 1.361, 19.585], [0.202, 7.378, 19.598], [2.778, 3.763, 19.589], [5.344, 0.136, 19.589], [1.918, 0.023, 19.757], [4.477, 7.274, 19.76], [7.062, 3.652, 19.74], [7.079, 9.041, 19.763], [1.955, 5.423, 19.759], [4.518, 1.803, 19.746], [5.059, 8.998, 20.57], [-0.056, 5.378, 20.564], [2.502, 1.755, 20.56], [1.208, 9.012, 20.576], [3.777, 5.392, 20.579], [6.341, 1.76, 20.554], [3.033, 8.951, 21.407], [5.614, 5.349, 21.378], [0.477, 1.723, 21.378], [0.502, 7.113, 21.402], [3.074, 3.497, 21.395], [5.621, 10.743, 21.381], [2.192, 10.619, 21.542], [4.759, 6.999, 21.552], [7.359, 3.385, 21.528], [6.91, 9.4, 21.548], [1.797, 5.778, 21.559], [4.352, 2.148, 21.534], [1.897, 7.678, 22.209], [4.474, 4.088, 22.187], [7.016, 0.44, 22.169], [6.635, 6.462, 22.199], [1.492, 2.848, 22.175], [4.042, 10.086, 22.173], [0.617, 9.968, 22.361], [3.192, 6.324, 22.387], [5.756, 2.739, 22.324], [5.774, 8.109, 22.344], [0.666, 4.516, 22.36], [3.181, 0.878, 22.345]]}}, {"contact_face": "(110)", "contact_strains_percent": [4.8, -3.8], "area_angstrom2": 62.8, "formula": "B102Fe34Si78", "electron_barrier_eV": 0.55, "hole_barrier_eV": 0.57, "interface_energy_J_per_m2": 1.21, "k_mesh": [4, 4, 1], "largest_force_eV_per_angstrom": 0.07, "relaxation_settled": true, "thickest_mixed_layer_angstrom": 0.6, "contact_atoms": 136, "contact_atoms_over_3.6_angstrom_from_the_semiconductors": 84, "structure_from_the_learned_potential": {"lattice_angstrom": [[3.846, 5.44, 0.0], [-7.693, 5.44, 0.0], [-3.994, -0.178, 40.044]], "species": ["B", "B", "B", "B", "B", "B", "B", "B", "B", "B", "B", "B", "B", "B", "B", "B", "B", "B", "B", "Fe", "B", "B", "Fe", "Fe", "Fe", "Fe", "Fe", "B", "B", "B", "Si", "Si", "Si", "Fe", "Fe", "Si", "Si", "Si", "Si", "Si", "Si", "Si", "Si", "Si", "Si", "Si", "Si", "Si", "Si", "Si", "Si", "Si", "Si", "Si", "Si", "Si", "Si", "Si", "Si", "Si", "Si", "Si", "Si", "Si", "Si", "Si", "Si", "Si", "Si", "Si", "Si", "Si", "Si", "Si", "Si", "Si", "Si", "Si", "Si", "Si", "Si", "Si", "Si", "Si", "Si", "Si", "Si", "Si", "Si", "Si", "Si", "Si", "Si", "Si", "Si", "Si", "Si", "Si", "Si", "Si", "Si", "Si", "Si", "Si", "Si", "Si", "Si", "Fe", "Fe", "Si", "Si", "Si", "B", "B", "B", "Fe", "Fe", "Fe", "Fe", "Fe", "B", "B", "Fe", "B", "B", "B", "B", "B", "B", "B", "B", "B", "B", "B", "B", "B", "B", "B", "B", "B", "B", "B", "B", "B", "B", "Fe", "Fe", "Fe", "Fe", "Fe", "Fe", "B", "B", "B", "B", "B", "B", "B", "B", "B", "B", "B", "B", "B", "B", "B", "B", "B", "B", "B", "B", "B", "B", "B", "B", "Fe", "Fe", "Fe", "Fe", "Fe", "Fe", "B", "B", "B", "B", "B", "B", "B", "B", "B", "B", "B", "B", "B", "B", "B", "B", "B", "B", "B", "B", "B", "B", "B", "B", "Fe", "Fe", "Fe", "Fe", "Fe", "Fe", "B", "B", "B"], "cartesian_positions_angstrom": [[-6.837, 5.983, -16.052], [-4.232, 4.163, -15.982], [-1.688, 2.347, -15.989], [1.315, 6.567, -15.174], [-1.237, 8.409, -15.161], [-3.804, 10.278, -15.127], [-4.222, 6.956, -15.081], [0.924, 3.345, -15.019], [-1.595, 5.155, -15.013], [-3.076, 8.575, -14.796], [2.043, 4.895, -14.799], [-0.508, 6.718, -14.791], [-0.88, 3.478, -14.755], [-6.095, 7.087, -14.71], [-3.415, 5.271, -14.68], [-1.76, 2.252, -14.071], [-4.302, 4.072, -13.908], [-6.897, 5.93, -13.795], [-3.688, 7.737, -13.459], [-4.804, 6.125, -13.403], [1.459, 4.131, -13.366], [-0.989, 5.941, -13.354], [-1.598, 7.956, -13.296], [1.094, 6.158, -13.291], [-4.185, 9.785, -13.27], [-2.052, 4.187, -13.261], [0.158, 2.591, -13.222], [-3.408, 2.691, -12.912], [-5.898, 4.53, -12.846], [-0.748, 0.881, -12.767], [-2.798, 6.177, -12.312], [-5.426, 7.977, -12.188], [-0.067, 4.634, -12.002], [-4.203, 4.272, -11.792], [-6.68, 5.961, -11.714], [-1.813, 2.345, -11.706], [-3.867, 9.341, -10.971], [-1.828, 8.249, -10.953], [-5.603, 6.884, -9.776], [-3.856, 5.297, -9.738], [0.046, 5.351, -9.7], [-1.994, 1.431, -9.55], [-0.011, 0.228, -9.498], [-1.901, 6.579, -9.393], [-5.729, 8.186, -7.788], [-3.798, 9.558, -7.694], [0.021, 4.045, -7.746], [-3.888, 4.095, -7.696], [-1.916, 8.128, -7.624], [-1.963, 2.771, -7.656], [-1.924, 6.771, -5.729], [-5.757, 6.831, -5.815], [-1.921, 1.36, -5.769], [-3.864, 5.443, -5.77], [0.016, 0.017, -5.759], [0.013, 5.422, -5.798], [-3.846, 4.08, -3.846], [-3.846, 9.519, -3.846], [0.0, 4.08, -3.846], [-1.923, 8.159, -3.846], [1.923, 2.72, -3.846], [-1.923, 2.72, -3.846], [-1.923, 6.8, -1.923], [-5.77, 6.8, -1.923], [-1.923, 1.36, -1.923], [-3.846, 5.44, -1.923], [0.0, 0.0, -1.923], [0.0, 5.44, -1.923], [-3.846, 4.08, 0.0], [-3.846, 9.519, 0.0], [0.0, 4.08, 0.0], [-1.923, 8.159, 0.0], [1.923, 2.72, 0.0], [-1.923, 2.72, 0.0], [-1.923, 6.8, 1.923], [-5.77, 6.8, 1.923], [-1.923, 1.36, 1.923], [-3.846, 5.44, 1.923], [0.0, 0.0, 1.923], [0.0, 5.44, 1.923], [-3.846, 4.08, 3.846], [-3.846, 9.519, 3.846], [0.0, 4.08, 3.846], [-1.923, 8.159, 3.846], [1.923, 2.72, 3.846], [-1.923, 2.72, 3.846], [-1.938, 6.783, 5.759], [-5.751, 6.796, 5.769], [-1.936, 1.379, 5.799], [-3.857, 5.408, 5.816], [0.001, 0.03, 5.727], [-0.001, 5.439, 5.769], [0.042, 4.029, 7.657], [-3.85, 9.55, 7.619], [-5.725, 8.144, 7.693], [-1.944, 2.759, 7.743], [-1.965, 8.124, 7.692], [-3.884, 4.059, 7.794], [-0.026, 0.224, 9.381], [-1.917, 6.572, 9.498], [0.069, 5.372, 9.549], [-1.971, 1.451, 9.694], [-5.763, 6.939, 9.738], [-4.016, 5.36, 9.783], [-3.943, 9.445, 10.948], [-1.916, 8.337, 10.976], [-0.105, 4.462, 11.709], [-2.916, 6.263, 11.722], [-5.394, 7.961, 11.793], [-1.848, 2.16, 11.999], [-4.183, 4.253, 12.185], [-6.801, 6.059, 12.308], [-1.153, 5.914, 12.797], [-3.705, 7.693, 12.844], [1.502, 4.098, 12.897], [-2.071, 4.201, 13.225], [0.144, 2.609, 13.262], [-1.594, 7.902, 13.274], [0.86, 6.067, 13.297], [-4.154, 9.716, 13.296], [-3.379, 2.653, 13.355], [-0.916, 0.855, 13.353], [-4.798, 6.109, 13.404], [-5.915, 4.503, 13.463], [-2.711, 6.307, 13.802], [-5.305, 8.162, 13.903], [-0.158, 4.547, 14.07], [-6.188, 6.966, 14.682], [-3.513, 5.144, 14.708], [-1.032, 3.315, 14.754], [2.442, 5.511, 14.787], [-0.112, 7.336, 14.792], [-2.685, 9.098, 14.796], [-2.841, 3.446, 15.01], [-0.317, 1.638, 15.011], [-5.383, 5.28, 15.082], [-1.955, 7.399, 15.13], [-4.522, 9.265, 15.16], [0.621, 5.666, 15.174], [-0.228, 4.448, 15.989], [-5.373, 8.072, 15.985], [-2.769, 6.25, 16.05], [-3.42, 2.647, 16.383], [-5.98, 4.452, 16.391], [-0.863, 0.838, 16.386], [-1.339, 2.882, 16.663], [-3.872, 4.688, 16.643], [-6.472, 6.514, 16.637], [-0.687, 6.511, 16.658], [-3.258, 8.303, 16.627], [1.874, 4.695, 16.647], [-1.795, 4.921, 16.871], [-4.387, 6.728, 16.841], [0.749, 3.115, 16.852], [1.411, 6.76, 17.302], [-1.15, 8.571, 17.295], [-3.722, 10.384, 17.287], [0.572, 5.567, 18.109], [-2.001, 7.377, 18.097], [-4.559, 9.187, 18.098], [-2.381, 4.104, 18.211], [-4.954, 5.926, 18.201], [0.176, 2.298, 18.204], [-1.25, 5.706, 18.467], [-3.829, 7.517, 18.45], [1.306, 3.89, 18.456], [-1.642, 2.437, 18.564], [-4.209, 4.253, 18.55], [-6.777, 6.064, 18.545], [1.36, 6.683, 19.364], [-1.21, 8.5, 19.352], [-3.772, 10.31, 19.354], [-1.833, 4.891, 19.808], [-4.4, 6.706, 19.8], [0.731, 3.077, 19.804], [0.254, 5.12, 20.028], [-2.315, 6.935, 20.016], [-4.877, 8.748, 20.022], [-2.951, 3.308, 20.022], [-5.519, 5.124, 20.019], [-0.383, 1.492, 20.027], [-0.227, 7.165, 20.232], [-2.792, 8.98, 20.237], [2.34, 5.35, 20.241], [-0.851, 3.556, 20.692], [-3.421, 5.373, 20.68], [-5.982, 7.187, 20.69], [-1.695, 2.364, 21.494], [-4.262, 4.18, 21.48], [-6.82, 5.994, 21.5], [-0.811, 6.349, 21.574], [-3.368, 8.166, 21.586], [1.768, 4.539, 21.593], [-3.526, 2.511, 21.83], [-6.084, 4.317, 21.838], [-0.953, 0.689, 21.841], [-0.056, 4.68, 21.947], [-2.629, 6.49, 21.935], [-5.192, 8.309, 21.947], [-0.911, 3.485, 22.749], [-3.472, 5.296, 22.74], [-6.031, 7.113, 22.759], [-0.266, 7.135, 23.168], [-2.81, 8.943, 23.189], [2.327, 5.329, 23.201], [-2.036, 1.928, 23.402], [-4.568, 3.733, 23.381], [-7.128, 5.542, 23.408], [-1.369, 5.545, 23.387], [-3.93, 7.358, 23.399], [1.2, 3.754, 23.421], [-2.487, 3.969, 23.654], [-5.044, 5.778, 23.654], [0.072, 2.166, 23.652]]}, "structure_relaxed_in_r2scan": {"lattice_angstrom": [[3.846, 5.44, 0.0], [-7.693, 5.44, 0.0], [-3.95, -0.132, 40.173]], "species": ["B", "B", "B", "B", "B", "B", "B", "B", "B", "B", "B", "B", "B", "B", "B", "B", "B", "B", "B", "Fe", "B", "B", "Fe", "Fe", "Fe", "Fe", "Fe", "B", "B", "B", "Si", "Si", "Si", "Fe", "Fe", "Si", "Si", "Si", "Si", "Si", "Si", "Si", "Si", "Si", "Si", "Si", "Si", "Si", "Si", "Si", "Si", "Si", "Si", "Si", "Si", "Si", "Si", "Si", "Si", "Si", "Si", "Si", "Si", "Si", "Si", "Si", "Si", "Si", "Si", "Si", "Si", "Si", "Si", "Si", "Si", "Si", "Si", "Si", "Si", "Si", "Si", "Si", "Si", "Si", "Si", "Si", "Si", "Si", "Si", "Si", "Si", "Si", "Si", "Si", "Si", "Si", "Si", "Si", "Si", "Si", "Si", "Si", "Si", "Si", "Si", "Si", "Si", "Fe", "Fe", "Si", "Si", "Si", "B", "B", "B", "Fe", "Fe", "Fe", "Fe", "Fe", "B", "B", "Fe", "B", "B", "B", "B", "B", "B", "B", "B", "B", "B", "B", "B", "B", "B", "B", "B", "B", "B", "B", "B", "B", "B", "Fe", "Fe", "Fe", "Fe", "Fe", "Fe", "B", "B", "B", "B", "B", "B", "B", "B", "B", "B", "B", "B", "B", "B", "B", "B", "B", "B", "B", "B", "B", "B", "B", "B", "Fe", "Fe", "Fe", "Fe", "Fe", "Fe", "B", "B", "B", "B", "B", "B", "B", "B", "B", "B", "B", "B", "B", "B", "B", "B", "B", "B", "B", "B", "B", "B", "B", "B", "Fe", "Fe", "Fe", "Fe", "Fe", "Fe", "B", "B", "B"], "cartesian_positions_angstrom": [[-6.848, 5.981, -16.094], [-4.25, 4.148, -16.055], [-1.688, 2.355, -16.01], [1.321, 6.6, -15.158], [-1.225, 8.456, -15.157], [-3.772, 10.308, -15.134], [-4.25, 6.926, -15.126], [0.941, 3.346, -14.996], [-1.62, 5.165, -15.016], [-3.097, 8.557, -14.866], [2.075, 4.898, -14.779], [-0.536, 6.747, -14.797], [-0.863, 3.517, -14.738], [-6.101, 7.078, -14.729], [-3.442, 5.255, -14.72], [-1.741, 2.279, -14.071], [-4.306, 4.097, -13.864], [-6.876, 5.933, -13.753], [-3.728, 7.706, -13.506], [-4.792, 6.131, -13.431], [1.547, 4.192, -13.292], [-1.012, 6.022, -13.314], [-1.725, 8.058, -13.333], [1.054, 6.231, -13.307], [-4.014, 9.681, -13.334], [-2.075, 4.236, -13.283], [0.194, 2.614, -13.235], [-3.476, 2.742, -12.836], [-5.864, 4.606, -12.859], [-0.731, 0.825, -12.818], [-2.827, 6.202, -12.262], [-5.414, 7.97, -12.128], [-0.085, 4.642, -12.036], [-4.222, 4.326, -11.747], [-6.645, 5.987, -11.663], [-1.801, 2.292, -11.765], [-3.883, 9.344, -10.973], [-1.845, 8.269, -10.969], [-5.661, 6.824, -9.706], [-3.874, 5.291, -9.682], [0.041, 5.344, -9.724], [-2.012, 1.445, -9.573], [-0.05, 0.215, -9.461], [-1.913, 6.578, -9.409], [-5.736, 8.17, -7.765], [-3.808, 9.535, -7.686], [0.024, 4.045, -7.75], [-3.891, 4.084, -7.665], [-1.916, 8.115, -7.619], [-1.962, 2.769, -7.662], [-1.928, 6.769, -5.722], [-5.762, 6.82, -5.8], [-1.918, 1.36, -5.775], [-3.866, 5.442, -5.758], [0.013, 0.007, -5.763], [0.009, 5.422, -5.805], [-3.846, 4.08, -3.846], [-3.846, 9.519, -3.846], [0.0, 4.08, -3.846], [-1.923, 8.159, -3.846], [1.923, 2.72, -3.846], [-1.923, 2.72, -3.846], [-1.923, 6.8, -1.923], [-5.77, 6.8, -1.923], [-1.923, 1.36, -1.923], [-3.846, 5.44, -1.923], [0.0, 0.0, -1.923], [0.0, 5.44, -1.923], [-3.846, 4.08, 0.0], [-3.846, 9.519, 0.0], [0.0, 4.08, 0.0], [-1.923, 8.159, 0.0], [1.923, 2.72, 0.0], [-1.923, 2.72, 0.0], [-1.923, 6.8, 1.923], [-5.77, 6.8, 1.923], [-1.923, 1.36, 1.923], [-3.846, 5.44, 1.923], [0.0, 0.0, 1.923], [0.0, 5.44, 1.923], [-3.846, 4.08, 3.846], [-3.846, 9.519, 3.846], [0.0, 4.08, 3.846], [-1.923, 8.159, 3.846], [1.923, 2.72, 3.846], [-1.923, 2.72, 3.846], [-1.935, 6.793, 5.762], [-5.749, 6.794, 5.755], [-1.933, 1.379, 5.804], [-3.852, 5.417, 5.8], [0.003, 0.029, 5.722], [-0.004, 5.438, 5.773], [0.04, 4.028, 7.658], [-3.855, 9.56, 7.617], [-5.726, 8.15, 7.661], [-1.946, 2.752, 7.75], [-1.962, 8.141, 7.686], [-3.88, 4.066, 7.762], [-0.013, 0.216, 9.408], [-1.874, 6.579, 9.459], [0.085, 5.347, 9.57], [-1.969, 1.449, 9.72], [-5.746, 6.944, 9.677], [-3.955, 5.412, 9.701], [-3.93, 9.403, 10.965], [-1.893, 8.328, 10.971], [-0.127, 4.496, 11.76], [-2.972, 6.241, 11.659], [-5.396, 7.902, 11.742], [-1.842, 2.147, 12.032], [-4.204, 4.26, 12.119], [-6.792, 6.026, 12.254], [-1.196, 5.963, 12.812], [-3.754, 7.623, 12.854], [1.548, 4.046, 12.83], [-2.119, 4.173, 13.229], [0.149, 2.552, 13.276], [-1.757, 7.984, 13.329], [0.865, 5.997, 13.3], [-4.049, 9.61, 13.327], [-3.473, 2.597, 13.286], [-0.915, 0.765, 13.306], [-4.828, 6.096, 13.424], [-5.891, 4.52, 13.497], [-2.744, 6.295, 13.749], [-5.314, 8.13, 13.859], [-0.185, 4.509, 14.065], [-6.178, 6.97, 14.712], [-3.519, 5.148, 14.721], [-1.063, 3.27, 14.731], [2.456, 5.48, 14.789], [-0.154, 7.329, 14.772], [-2.677, 9.11, 14.858], [-2.868, 3.442, 14.99], [-0.307, 1.622, 15.009], [-5.37, 5.3, 15.118], [-2.001, 7.359, 15.128], [-4.547, 9.212, 15.15], [0.599, 5.627, 15.151], [-0.239, 4.432, 16.003], [-5.37, 8.079, 16.047], [-2.772, 6.246, 16.086], [-3.437, 2.638, 16.345], [-5.988, 4.447, 16.393], [-0.86, 0.819, 16.36], [-1.336, 2.88, 16.698], [-3.873, 4.703, 16.701], [-6.456, 6.526, 16.7], [-0.687, 6.504, 16.688], [-3.263, 8.307, 16.697], [1.87, 4.694, 16.681], [-1.788, 4.919, 16.904], [-4.378, 6.736, 16.891], [0.744, 3.124, 16.893], [1.407, 6.757, 17.265], [-1.144, 8.575, 17.289], [-3.716, 10.392, 17.288], [0.595, 5.604, 18.166], [-1.975, 7.404, 18.155], [-4.543, 9.221, 18.158], [-2.383, 4.096, 18.247], [-4.953, 5.921, 18.25], [0.169, 2.296, 18.245], [-1.228, 5.732, 18.502], [-3.804, 7.546, 18.502], [1.322, 3.924, 18.497], [-1.663, 2.41, 18.571], [-4.218, 4.232, 18.574], [-6.788, 6.05, 18.574], [1.37, 6.7, 19.464], [-1.194, 8.512, 19.448], [-3.759, 10.327, 19.45], [-1.824, 4.897, 19.822], [-4.393, 6.712, 19.821], [0.736, 3.088, 19.824], [0.268, 5.142, 20.087], [-2.298, 6.951, 20.078], [-4.862, 8.767, 20.082], [-2.938, 3.327, 20.082], [-5.503, 5.139, 20.081], [-0.374, 1.515, 20.084], [-0.207, 7.197, 20.342], [-2.767, 9.006, 20.34], [2.362, 5.382, 20.344], [-0.836, 3.581, 20.716], [-3.401, 5.394, 20.7], [-5.964, 7.206, 20.714], [-1.658, 2.422, 21.59], [-4.214, 4.244, 21.594], [-6.782, 6.044, 21.59], [-0.802, 6.362, 21.664], [-3.353, 8.17, 21.668], [1.774, 4.548, 21.662], [-3.494, 2.559, 21.918], [-6.046, 4.358, 21.919], [-0.923, 0.733, 21.914], [-0.055, 4.69, 22.01], [-2.625, 6.49, 21.999], [-5.18, 8.312, 22.006], [-0.886, 3.519, 22.876], [-3.437, 5.337, 22.9], [-6.007, 7.141, 22.876], [-0.242, 7.175, 23.26], [-2.774, 8.97, 23.272], [2.348, 5.358, 23.273], [-2.003, 1.952, 23.464], [-4.54, 3.775, 23.467], [-7.114, 5.568, 23.465], [-1.343, 5.59, 23.478], [-3.9, 7.4, 23.484], [1.233, 3.786, 23.468], [-2.439, 4.016, 23.821], [-5.017, 5.836, 23.806], [0.112, 2.207, 23.772]]}}, {"contact_face": "(100)", "contact_strains_percent": [3.6, -3.8], "area_angstrom2": 62.8, "formula": "B80Fe27Si74", "electron_barrier_eV": 0.64, "hole_barrier_eV": 0.48, "interface_energy_J_per_m2": 1.17, "depth_of_the_deepest_atom_whose_bonding_differs_from_the_bulks_angstrom": 3.9, "k_mesh": [6, 2, 1], "largest_force_eV_per_angstrom": 0.117, "relaxation_settled": true, "thickest_mixed_layer_angstrom": 1.7, "contact_atoms": 107, "contact_atoms_over_3.6_angstrom_from_the_semiconductors": 60, "structure_from_the_learned_potential": {"lattice_angstrom": [[0.0, 5.44, 0.0], [-11.539, 0.0, 0.0], [4.269, -2.55, 35.592]], "species": ["B", "B", "B", "B", "Fe", "Fe", "Fe", "Fe", "B", "B", "B", "B", "B", "B", "B", "B", "B", "B", "B", "B", "B", "B", "B", "B", "Fe", "Fe", "Fe", "Fe", "Si", "Si", "Si", "Fe", "Si", "Si", "Si", "Si", "Si", "Fe", "Si", "Si", "Si", "Si", "Si", "Si", "Si", "Si", "Si", "Si", "Si", "Si", "Si", "Si", "Si", "Si", "Si", "Si", "Si", "Si", "Si", "Si", "Si", "Si", "Si", "Si", "Si", "Si", "Si", "Si", "Si", "Si", "Si", "Si", "Si", "Si", "Si", "Si", "Si", "Si", "Si", "Si", "Si", "Si", "Si", "Si", "Si", "Si", "Si", "Si", "Si", "Si", "Si", "Si", "Si", "Si", "Si", "Si", "Si", "Si", "Si", "Si", "Fe", "Si", "Si", "Si", "Si", "Fe", "Fe", "Fe", "Fe", "B", "B", "B", "B", "B", "B", "B", "B", "B", "B", "B", "B", "B", "B", "B", "B", "Fe", "Fe", "Fe", "Fe", "B", "B", "B", "B", "B", "B", "B", "B", "B", "B", "B", "B", "B", "B", "B", "B", "Fe", "Fe", "Fe", "Fe", "B", "B", "B", "B", "B", "B", "B", "B", "B", "B", "B", "B", "B", "B", "B", "B", "Fe", "Fe", "Fe", "Fe", "B", "B", "B", "B", "B", "B", "B", "B", "B", "B", "B", "B"], "cartesian_positions_angstrom": [[-3.792, -0.088, -15.003], [-9.562, -0.099, -15.008], [-6.687, -0.097, -14.986], [-0.905, -0.084, -14.95], [-3.791, 1.929, -14.333], [-9.52, 1.902, -14.293], [-6.708, 1.915, -14.297], [-0.915, 1.914, -14.243], [-3.803, 3.995, -13.518], [-9.568, 3.927, -13.481], [-6.702, 3.965, -13.462], [-0.883, 3.963, -13.392], [-3.815, 0.277, -13.118], [-9.585, 0.205, -13.133], [-6.657, 0.235, -13.099], [-0.944, 0.25, -13.005], [-5.251, 2.955, -13.019], [-2.351, 2.954, -12.993], [-10.986, 2.879, -12.833], [-8.117, 2.881, -12.84], [-5.253, 1.276, -12.822], [-10.992, 1.212, -12.788], [-2.39, 1.273, -12.769], [-8.135, 1.189, -12.796], [-5.215, 4.706, -12.11], [-2.441, 4.697, -12.081], [-10.973, 4.709, -12.059], [-8.137, 4.715, -12.08], [-9.714, 3.1, -11.07], [-5.069, 2.61, -11.005], [-2.686, 2.618, -11.026], [-7.753, 1.907, -10.941], [-3.704, 5.014, -10.078], [-11.418, -0.008, -9.879], [-7.779, 5.209, -9.894], [-1.927, 1.133, -9.473], [-5.85, 1.082, -9.452], [-5.74, 4.246, -9.353], [-9.555, 1.394, -9.446], [0.003, 4.082, -7.839], [-3.908, 4.021, -7.778], [-7.636, 4.114, -7.736], [-5.783, 2.575, -7.672], [-1.943, 2.671, -7.69], [-9.584, 2.769, -7.602], [-1.919, 1.352, -5.755], [-9.62, 1.35, -5.745], [-5.757, 1.33, -5.712], [-0.007, -0.028, -5.832], [-7.685, 0.005, -5.781], [-3.837, -0.033, -5.824], [0.0, 4.08, -3.846], [-7.693, 4.08, -3.846], [-3.846, 4.08, -3.846], [-9.616, 2.72, -3.846], [-5.77, 2.72, -3.846], [-1.923, 2.72, -3.846], [-9.616, 1.36, -1.923], [-5.77, 1.36, -1.923], [-1.923, 1.36, -1.923], [-7.693, 0.0, -1.923], [-3.846, 0.0, -1.923], [0.0, 0.0, -1.923], [-7.693, 4.08, 0.0], [-3.846, 4.08, 0.0], [0.0, 4.08, 0.0], [-5.77, 2.72, 0.0], [-1.923, 2.72, 0.0], [-9.616, 2.72, 0.0], [-5.77, 1.36, 1.923], [-1.923, 1.36, 1.923], [-9.616, 1.36, 1.923], [-3.846, 0.0, 1.923], [0.0, 0.0, 1.923], [-7.693, 0.0, 1.923], [-3.846, 4.08, 3.846], [0.0, 4.08, 3.846], [-7.693, 4.08, 3.846], [-1.923, 2.72, 3.846], [-9.616, 2.72, 3.846], [-5.77, 2.72, 3.846], [-1.878, 1.348, 5.76], [-9.619, 1.384, 5.799], [-5.822, 1.347, 5.761], [0.025, -0.018, 5.828], [-7.725, -0.018, 5.827], [-3.85, 0.028, 5.7], [-9.621, 2.776, 7.712], [-5.876, 2.713, 7.676], [-1.827, 2.71, 7.678], [-11.5, 4.159, 7.866], [-7.74, 4.161, 7.866], [-3.85, 3.87, 7.404], [-3.853, 0.058, 8.97], [-5.792, 1.199, 9.48], [-1.912, 1.197, 9.482], [-9.624, 1.599, 9.731], [-11.448, 5.387, 10.012], [-7.793, 5.39, 10.01], [-3.854, 4.131, 10.769], [-3.853, 1.118, 11.067], [-11.209, 2.823, 11.222], [-8.038, 2.82, 11.224], [-2.075, 2.688, 11.33], [-5.635, 2.688, 11.329], [-11.089, 4.887, 12.309], [-8.156, 4.886, 12.31], [-2.422, 4.819, 12.443], [-5.285, 4.817, 12.439], [-5.274, 1.426, 12.968], [-2.432, 1.428, 12.972], [-8.174, 1.459, 12.982], [-11.07, 1.459, 12.981], [-8.204, 3.138, 13.243], [-11.041, 3.139, 13.242], [-9.622, 0.451, 13.246], [-6.748, 0.453, 13.325], [-0.956, 0.454, 13.325], [-5.334, 3.116, 13.377], [-2.373, 3.118, 13.382], [-3.854, 0.458, 13.336], [-9.624, 4.184, 13.724], [-6.771, 4.176, 13.778], [-0.936, 4.178, 13.78], [-3.857, 4.152, 13.82], [-3.857, 2.099, 14.577], [-9.622, 2.104, 14.535], [-0.935, 2.11, 14.586], [-6.764, 2.109, 14.587], [-9.622, 0.081, 15.209], [-0.946, 0.086, 15.246], [-6.758, 0.086, 15.244], [-3.856, 0.086, 15.272], [-3.857, 3.843, 15.59], [-6.752, 3.841, 15.584], [-9.619, 3.841, 15.55], [-0.949, 3.841, 15.586], [-2.398, 1.102, 15.7], [-5.309, 1.102, 15.707], [-8.199, 1.099, 15.697], [-11.041, 1.1, 15.699], [-2.401, 2.801, 16.067], [-5.31, 2.801, 16.077], [-8.188, 2.799, 16.071], [-11.051, 2.8, 16.072], [-2.402, 4.846, 16.795], [-5.31, 4.846, 16.804], [-8.188, 4.845, 16.792], [-11.047, 4.845, 16.793], [-2.406, 1.445, 17.52], [-5.307, 1.446, 17.53], [-8.186, 1.445, 17.522], [-11.053, 1.447, 17.526], [-2.41, 3.141, 17.877], [-5.306, 3.139, 17.892], [-8.177, 3.14, 17.884], [-11.054, 3.139, 17.891], [-3.853, 0.424, 17.972], [-6.747, 0.424, 17.994], [-9.614, 0.424, 17.992], [-0.959, 0.424, 17.977], [-3.857, 4.17, 18.329], [-6.748, 4.169, 18.357], [-9.612, 4.167, 18.346], [-0.968, 4.169, 18.334], [-3.852, 2.124, 19.072], [-6.745, 2.129, 19.096], [-9.603, 2.13, 19.086], [-0.976, 2.128, 19.073], [-3.854, 0.082, 19.779], [-6.744, 0.082, 19.816], [-9.611, 0.088, 19.8], [-0.97, 0.084, 19.785], [-3.851, 3.822, 20.141], [-6.741, 3.831, 20.192], [-9.608, 3.829, 20.172], [-0.973, 3.83, 20.159], [-2.422, 1.106, 20.299], [-5.292, 1.096, 20.292], [-8.17, 1.114, 20.349], [-11.064, 1.116, 20.273]]}, "structure_relaxed_in_r2scan": {"lattice_angstrom": [[0.0, 5.44, 0.0], [-11.539, 0.0, 0.0], [4.137, -2.448, 35.578]], "species": ["B", "B", "B", "B", "Fe", "Fe", "Fe", "Fe", "B", "B", "B", "B", "B", "B", "B", "B", "B", "B", "B", "B", "B", "B", "B", "B", "Fe", "Fe", "Fe", "Fe", "Si", "Si", "Si", "Fe", "Si", "Si", "Si", "Si", "Si", "Fe", "Si", "Si", "Si", "Si", "Si", "Si", "Si", "Si", "Si", "Si", "Si", "Si", "Si", "Si", "Si", "Si", "Si", "Si", "Si", "Si", "Si", "Si", "Si", "Si", "Si", "Si", "Si", "Si", "Si", "Si", "Si", "Si", "Si", "Si", "Si", "Si", "Si", "Si", "Si", "Si", "Si", "Si", "Si", "Si", "Si", "Si", "Si", "Si", "Si", "Si", "Si", "Si", "Si", "Si", "Si", "Si", "Si", "Si", "Si", "Si", "Si", "Si", "Fe", "Si", "Si", "Si", "Si", "Fe", "Fe", "Fe", "Fe", "B", "B", "B", "B", "B", "B", "B", "B", "B", "B", "B", "B", "B", "B", "B", "B", "Fe", "Fe", "Fe", "Fe", "B", "B", "B", "B", "B", "B", "B", "B", "B", "B", "B", "B", "B", "B", "B", "B", "Fe", "Fe", "Fe", "Fe", "B", "B", "B", "B", "B", "B", "B", "B", "B", "B", "B", "B", "B", "B", "B", "B", "Fe", "Fe", "Fe", "Fe", "B", "B", "B", "B", "B", "B", "B", "B", "B", "B", "B", "B"], "cartesian_positions_angstrom": [[-3.656, -0.122, -15.019], [-9.415, -0.131, -15.016], [-6.557, -0.128, -15.014], [-0.773, -0.117, -14.967], [-3.63, 1.886, -14.336], [-9.295, 1.878, -14.324], [-6.661, 1.881, -14.32], [-0.818, 1.882, -14.262], [-3.667, 3.944, -13.516], [-9.429, 3.926, -13.473], [-6.565, 3.93, -13.445], [-0.768, 3.929, -13.393], [-3.672, 0.234, -13.104], [-9.445, 0.2, -13.093], [-6.525, 0.206, -13.038], [-0.811, 0.233, -12.966], [-5.132, 2.891, -13.056], [-2.224, 2.9, -12.991], [-10.87, 2.855, -12.885], [-7.99, 2.854, -12.797], [-5.122, 1.235, -12.843], [-10.848, 1.215, -12.776], [-2.26, 1.232, -12.758], [-7.988, 1.159, -12.75], [-5.048, 4.654, -12.143], [-2.311, 4.649, -12.079], [-10.849, 4.696, -12.087], [-8.017, 4.691, -12.066], [-9.742, 3.003, -11.09], [-5.02, 2.599, -11.033], [-2.64, 2.587, -11.035], [-7.726, 1.87, -10.917], [-3.703, 5.026, -10.074], [-11.421, -0.094, -9.885], [-7.84, 5.238, -9.839], [-1.881, 1.113, -9.466], [-5.881, 1.086, -9.453], [-5.818, 4.202, -9.424], [-9.61, 1.382, -9.426], [0.005, 4.077, -7.819], [-3.883, 4.03, -7.82], [-7.655, 4.081, -7.724], [-5.755, 2.583, -7.683], [-1.93, 2.663, -7.688], [-9.599, 2.746, -7.577], [-1.933, 1.354, -5.752], [-9.62, 1.334, -5.726], [-5.759, 1.337, -5.716], [-0.016, -0.025, -5.83], [-7.679, -0.005, -5.785], [-3.847, -0.04, -5.843], [0.0, 4.08, -3.846], [-7.693, 4.08, -3.846], [-3.846, 4.08, -3.846], [-9.616, 2.72, -3.846], [-5.77, 2.72, -3.846], [-1.923, 2.72, -3.846], [-9.616, 1.36, -1.923], [-5.77, 1.36, -1.923], [-1.923, 1.36, -1.923], [-7.693, 0.0, -1.923], [-3.846, 0.0, -1.923], [0.0, 0.0, -1.923], [-7.693, 4.08, 0.0], [-3.846, 4.08, 0.0], [0.0, 4.08, 0.0], [-5.77, 2.72, 0.0], [-1.923, 2.72, 0.0], [-9.616, 2.72, 0.0], [-5.77, 1.36, 1.923], [-1.923, 1.36, 1.923], [-9.616, 1.36, 1.923], [-3.846, 0.0, 1.923], [0.0, 0.0, 1.923], [-7.693, 0.0, 1.923], [-3.846, 4.08, 3.846], [0.0, 4.08, 3.846], [-7.693, 4.08, 3.846], [-1.923, 2.72, 3.846], [-9.616, 2.72, 3.846], [-5.77, 2.72, 3.846], [-1.883, 1.349, 5.757], [-9.617, 1.395, 5.802], [-5.812, 1.349, 5.757], [0.026, -0.005, 5.812], [-7.721, -0.005, 5.813], [-3.847, 0.016, 5.721], [-9.617, 2.773, 7.727], [-5.886, 2.716, 7.676], [-1.808, 2.715, 7.677], [-11.488, 4.182, 7.839], [-7.746, 4.182, 7.839], [-3.847, 3.842, 7.432], [-3.846, 0.139, 8.896], [-5.804, 1.201, 9.469], [-1.89, 1.202, 9.47], [-9.616, 1.637, 9.782], [-11.426, 5.411, 9.966], [-7.807, 5.41, 9.967], [-3.847, 4.238, 10.75], [-3.848, 1.145, 11.004], [-11.271, 2.926, 11.195], [-7.966, 2.926, 11.198], [-2.134, 2.723, 11.339], [-5.564, 2.724, 11.335], [-11.119, 4.935, 12.343], [-8.114, 4.935, 12.344], [-2.455, 4.886, 12.471], [-5.242, 4.885, 12.466], [-5.254, 1.496, 13.009], [-2.442, 1.497, 13.015], [-8.155, 1.506, 12.984], [-11.08, 1.505, 12.977], [-8.191, 3.174, 13.231], [-11.043, 3.175, 13.226], [-9.617, 0.52, 13.18], [-6.731, 0.511, 13.333], [-0.964, 0.51, 13.332], [-5.32, 3.154, 13.379], [-2.375, 3.153, 13.384], [-3.849, 0.532, 13.347], [-9.617, 4.235, 13.715], [-6.75, 4.22, 13.784], [-0.943, 4.22, 13.783], [-3.85, 4.207, 13.835], [-3.853, 2.162, 14.604], [-9.625, 2.16, 14.552], [-0.901, 2.156, 14.608], [-6.78, 2.156, 14.608], [-9.616, 0.144, 15.261], [-0.948, 0.147, 15.283], [-6.744, 0.149, 15.282], [-3.85, 0.151, 15.328], [-3.851, 3.904, 15.599], [-6.745, 3.902, 15.577], [-9.615, 3.914, 15.533], [-0.947, 3.902, 15.578], [-2.389, 1.17, 15.7], [-5.307, 1.169, 15.71], [-8.194, 1.162, 15.695], [-11.037, 1.159, 15.701], [-2.389, 2.874, 16.046], [-5.309, 2.875, 16.056], [-8.189, 2.878, 16.048], [-11.04, 2.879, 16.052], [-2.389, 4.906, 16.812], [-5.312, 4.907, 16.825], [-8.17, 4.909, 16.812], [-11.058, 4.909, 16.816], [-2.394, 1.491, 17.55], [-5.307, 1.492, 17.562], [-8.179, 1.488, 17.558], [-11.046, 1.49, 17.558], [-2.398, 3.193, 17.869], [-5.304, 3.193, 17.881], [-8.176, 3.193, 17.875], [-11.049, 3.193, 17.876], [-3.848, 0.474, 17.969], [-6.741, 0.478, 18.017], [-9.61, 0.468, 18.002], [-0.959, 0.478, 17.995], [-3.848, 4.209, 18.281], [-6.738, 4.21, 18.34], [-9.608, 4.208, 18.308], [-0.963, 4.21, 18.317], [-3.848, 2.179, 19.034], [-6.743, 2.191, 19.087], [-9.606, 2.189, 19.054], [-0.961, 2.188, 19.062], [-3.848, 0.164, 19.768], [-6.733, 0.154, 19.856], [-9.603, 0.167, 19.813], [-0.976, 0.158, 19.824], [-3.848, 3.869, 20.101], [-6.73, 3.9, 20.217], [-9.609, 3.882, 20.159], [-0.98, 3.9, 20.178], [-2.425, 1.187, 20.3], [-5.278, 1.177, 20.299], [-8.166, 1.188, 20.354], [-11.057, 1.181, 20.279]]}}, {"contact_face": "(101)", "contact_strains_percent": [0.4, -2.3], "area_angstrom2": 83.7, "formula": "B120Fe39Si112", "electron_barrier_eV": 0.34, "hole_barrier_eV": 0.78, "interface_energy_J_per_m2": 1.58, "k_mesh": [6, 2, 1], "largest_force_eV_per_angstrom": 0.075, "relaxation_settled": true, "thickest_mixed_layer_angstrom": 0.6, "contact_atoms": 159, "contact_atoms_over_3.6_angstrom_from_the_semiconductors": 99, "structure_from_the_learned_potential": {"lattice_angstrom": [[0.0, 5.44, 0.0], [-15.386, 0.0, 0.0], [7.119, 0.343, 39.89]], "species": ["B", "B", "B", "B", "B", "B", "B", "B", "B", "B", "B", "B", "Fe", "Fe", "Fe", "Fe", "Fe", "Fe", "B", "B", "B", "B", "B", "B", "B", "B", "B", "B", "B", "B", "B", "B", "B", "B", "B", "B", "B", "B", "B", "B", "B", "Fe", "B", "Fe", "Fe", "Fe", "Fe", "Fe", "Si", "Si", "Si", "Si", "Si", "Si", "Si", "Fe", "Si", "Si", "Si", "Si", "Si", "Si", "Si", "Si", "Si", "Si", "Si", "Si", "Si", "Si", "Si", "Si", "Si", "Si", "Si", "Si", "Si", "Si", "Si", "Si", "Si", "Si", "Si", "Si", "Si", "Si", "Si", "Si", "Si", "Si", "Si", "Si", "Si", "Si", "Si", "Si", "Si", "Si", "Si", "Si", "Si", "Si", "Si", "Si", "Si", "Si", "Si", "Si", "Si", "Si", "Si", "Si", "Si", "Si", "Si", "Si", "Si", "Si", "Si", "Si", "Si", "Si", "Si", "Si", "Si", "Si", "Si", "Si", "Si", "Si", "Si", "Si", "Si", "Si", "Si", "Si", "Si", "Si", "Si", "Si", "Si", "Si", "Si", "Si", "Si", "Si", "Si", "Si", "Si", "Si", "Si", "Si", "Si", "Si", "Fe", "Si", "Si", "Si", "Fe", "Si", "Si", "Si", "Si", "Fe", "Fe", "Fe", "Fe", "Fe", "Fe", "B", "B", "B", "B", "B", "B", "B", "B", "B", "B", "B", "B", "B", "B", "B", "B", "B", "B", "B", "B", "B", "B", "B", "B", "Fe", "Fe", "Fe", "Fe", "Fe", "Fe", "B", "B", "B", "B", "B", "B", "B", "B", "B", "B", "B", "B", "B", "B", "B", "B", "B", "B", "B", "B", "B", "B", "B", "B", "Fe", "Fe", "Fe", "Fe", "Fe", "Fe", "B", "B", "B", "B", "B", "B", "B", "B", "B", "B", "B", "B", "B", "B", "B", "B", "B", "B", "B", "B", "B", "B", "B", "B", "Fe", "Fe", "Fe", "Fe", "Fe", "Fe", "B", "B", "B", "B", "B", "B", "B", "B", "B", "B", "B", "B"], "cartesian_positions_angstrom": [[-9.742, 5.25, -17.777], [-10.403, 2.541, -17.76], [-4.614, 5.203, -17.772], [-5.285, 2.476, -17.773], [-0.141, 2.513, -17.718], [-14.86, 5.224, -17.7], [-3.008, 4.877, -17.572], [-1.748, 2.165, -17.56], [-6.884, 2.16, -17.573], [-8.141, 4.887, -17.563], [-12.004, 2.213, -17.518], [-13.254, 4.919, -17.5], [-3.655, 1.559, -17.128], [-6.235, 4.303, -17.111], [-8.77, 1.601, -17.095], [-1.113, 4.301, -17.052], [-13.903, 1.627, -17.045], [-11.356, 4.352, -17.044], [-10.694, 1.006, -16.758], [-9.441, 3.71, -16.758], [-4.364, 3.635, -16.767], [-5.539, 0.92, -16.75], [-0.413, 0.958, -16.687], [-14.601, 3.685, -16.656], [-2.732, 3.315, -16.588], [-2.062, 0.603, -16.559], [-7.806, 3.323, -16.538], [-7.18, 0.597, -16.537], [-12.323, 0.65, -16.47], [-12.939, 3.367, -16.417], [-9.677, 1.218, -15.353], [-10.306, 4.066, -15.275], [-5.282, 3.867, -15.138], [-4.582, 1.098, -15.106], [-0.288, 3.743, -15.048], [-1.959, 3.8, -15.071], [-13.185, 1.24, -15.044], [-14.922, 1.302, -15.03], [-2.911, 1.035, -15.054], [-6.944, 3.739, -15.036], [-11.99, 3.878, -14.993], [-3.671, 2.88, -14.975], [-7.982, 1.098, -14.98], [-6.258, 0.199, -14.91], [-1.141, 0.224, -14.886], [-8.747, 2.972, -14.87], [-11.356, 0.412, -14.782], [-13.853, 3.1, -14.746], [-3.698, 4.869, -14.013], [-5.995, 2.197, -13.986], [-1.549, 2.157, -13.918], [-8.118, 4.821, -13.666], [-14.973, 4.899, -13.497], [-12.202, 2.168, -13.451], [-9.794, 1.442, -13.381], [-10.594, 3.824, -13.364], [-12.706, 4.858, -13.338], [-3.77, 4.174, -11.726], [-5.717, 2.822, -11.7], [-1.867, 2.758, -11.644], [-9.543, 2.779, -11.455], [-7.629, 4.126, -11.48], [-15.287, 3.944, -11.394], [-13.39, 2.516, -11.374], [-11.643, 4.049, -11.32], [-5.732, 1.415, -9.762], [-3.832, 5.464, -9.739], [-1.904, 1.351, -9.723], [-7.678, 0.088, -9.627], [-9.636, 1.391, -9.568], [-0.003, 5.397, -9.565], [-11.522, 5.456, -9.486], [-13.472, 1.265, -9.453], [-5.748, 2.736, -7.775], [-1.938, 2.697, -7.751], [-3.834, 4.104, -7.776], [-7.659, 4.119, -7.718], [-9.581, 2.747, -7.657], [-13.472, 2.731, -7.63], [-0.028, 4.06, -7.65], [-11.522, 4.058, -7.62], [-13.469, 1.346, -5.742], [-9.59, 1.358, -5.76], [-5.753, 1.384, -5.811], [-1.942, 1.367, -5.791], [-11.529, 0.016, -5.742], [-7.665, 0.006, -5.771], [-3.849, -0.011, -5.803], [-0.021, 0.005, -5.754], [-11.539, 4.08, -3.846], [-7.693, 4.08, -3.846], [-3.846, 4.08, -3.846], [0.0, 4.08, -3.846], [-9.616, 2.72, -3.846], [-5.77, 2.72, -3.846], [-1.923, 2.72, -3.846], [-13.462, 2.72, -3.846], [-9.616, 1.36, -1.923], [-5.77, 1.36, -1.923], [-1.923, 1.36, -1.923], [-13.462, 1.36, -1.923], [-7.693, 0.0, -1.923], [-3.846, 0.0, -1.923], [0.0, 0.0, -1.923], [-11.539, 0.0, -1.923], [-7.693, 4.08, 0.0], [-3.846, 4.08, 0.0], [0.0, 4.08, 0.0], [-11.539, 4.08, 0.0], [-5.77, 2.72, 0.0], [-1.923, 2.72, 0.0], [-13.462, 2.72, 0.0], [-9.616, 2.72, 0.0], [-5.77, 1.36, 1.923], [-1.923, 1.36, 1.923], [-13.462, 1.36, 1.923], [-9.616, 1.36, 1.923], [-3.846, 0.0, 1.923], [0.0, 0.0, 1.923], [-11.539, 0.0, 1.923], [-7.693, 0.0, 1.923], [-3.846, 4.08, 3.846], [0.0, 4.08, 3.846], [-11.539, 4.08, 3.846], [-7.693, 4.08, 3.846], [-1.923, 2.72, 3.846], [-13.462, 2.72, 3.846], [-9.616, 2.72, 3.846], [-5.77, 2.72, 3.846], [-1.923, 1.349, 5.729], [-13.442, 1.373, 5.793], [-9.627, 1.355, 5.819], [-5.793, 1.359, 5.771], [0.025, 0.022, 5.733], [-11.537, -0.023, 5.812], [-7.714, -0.029, 5.797], [-3.868, 0.029, 5.732], [-1.932, 2.819, 7.538], [-15.375, 4.085, 7.618], [-7.717, 3.998, 7.711], [-3.848, 4.12, 7.637], [-13.455, 2.727, 7.746], [-5.738, 2.725, 7.693], [-11.539, 4.056, 7.771], [-9.656, 2.655, 7.822], [-15.451, 0.189, 9.355], [-1.901, 1.625, 9.496], [-7.776, 5.396, 9.568], [-3.729, 0.108, 9.496], [-5.863, 1.317, 9.581], [-13.477, 1.325, 9.659], [-11.626, 5.304, 9.774], [-9.703, 1.24, 9.77], [-3.418, 1.818, 11.745], [-1.335, 2.793, 11.451], [-0.483, 4.868, 11.466], [-5.817, 2.658, 11.531], [-2.788, 4.506, 11.542], [-4.899, 0.149, 11.495], [-7.462, 4.624, 11.757], [-13.904, 1.862, 11.925], [-11.721, 4.585, 12.073], [-9.551, 1.82, 12.083], [-4.275, 3.605, 13.003], [-1.717, 0.833, 12.974], [-6.803, 1.009, 12.993], [-14.528, 3.726, 12.945], [-9.308, 3.809, 13.019], [-11.905, 1.124, 13.067], [-7.619, 2.856, 13.067], [-12.669, 3.019, 13.098], [-2.378, 2.786, 13.213], [-13.623, 0.188, 13.147], [-8.611, 0.265, 13.15], [-10.993, 2.899, 13.207], [-10.267, 0.158, 13.244], [0.1, 0.236, 13.241], [-0.619, 2.485, 13.286], [-3.567, 5.533, 13.167], [-5.264, 5.362, 13.418], [-5.888, 2.707, 13.52], [-3.253, 3.306, 14.634], [-13.53, 3.383, 14.613], [-7.766, 0.65, 14.658], [-8.39, 3.374, 14.648], [-2.654, 0.573, 14.625], [-12.857, 0.66, 14.671], [-15.168, 2.988, 14.822], [-1.004, 0.24, 14.837], [-10.043, 3.065, 14.853], [-11.22, 0.348, 14.867], [-4.888, 2.954, 14.927], [-6.142, 0.251, 14.901], [-14.477, 5.108, 15.152], [-1.676, 2.312, 15.194], [-6.81, 2.356, 15.237], [-9.346, 5.118, 15.217], [-11.932, 2.426, 15.215], [-4.237, 5.04, 15.204], [-3.586, 1.75, 15.679], [-13.842, 1.816, 15.648], [-12.584, 4.534, 15.66], [-8.702, 1.815, 15.686], [-7.444, 4.518, 15.687], [-2.327, 4.47, 15.673], [-0.714, 4.16, 15.843], [-10.303, 1.502, 15.88], [-10.974, 4.22, 15.87], [-0.051, 1.432, 15.869], [-5.185, 1.413, 15.916], [-5.85, 4.148, 15.927], [-7.749, 2.284, 17.16], [-12.88, 2.285, 17.113], [-2.622, 2.264, 17.121], [-8.407, 5.005, 17.14], [-13.546, 5.004, 17.107], [-3.288, 4.985, 17.129], [-4.898, 4.64, 17.389], [-10.026, 4.661, 17.363], [-15.158, 4.644, 17.337], [-6.136, 1.917, 17.391], [-11.26, 1.94, 17.36], [-1.006, 1.915, 17.347], [-9.363, 1.342, 17.763], [-14.491, 1.338, 17.74], [-4.234, 1.326, 17.774], [-6.799, 4.055, 17.786], [-11.927, 4.059, 17.738], [-1.669, 4.038, 17.738], [-8.701, 3.458, 18.166], [-13.832, 3.454, 18.129], [-3.576, 3.439, 18.152], [-7.461, 0.73, 18.176], [-12.591, 0.732, 18.135], [-2.333, 0.716, 18.15], [-5.838, 0.379, 18.416], [-10.968, 0.389, 18.38], [-0.708, 0.375, 18.366], [-5.197, 3.093, 18.406], [-10.323, 3.109, 18.387], [-0.066, 3.095, 18.367], [-7.757, 3.932, 19.658], [-12.887, 3.926, 19.616], [-2.633, 3.928, 19.621], [-8.4, 1.207, 19.654], [-13.53, 1.199, 19.618], [-3.276, 1.207, 19.636], [-4.896, 0.865, 19.89], [-10.023, 0.86, 19.867], [-15.153, 0.854, 19.847], [-6.138, 3.584, 19.893], [-11.265, 3.58, 19.86], [-1.01, 3.575, 19.847], [-9.363, 2.977, 20.269], [-14.493, 2.974, 20.237], [-4.236, 2.984, 20.264], [-6.797, 0.263, 20.298], [-11.922, 0.252, 20.256], [-1.67, 0.251, 20.242], [-8.691, 5.102, 20.683], [-13.83, 5.094, 20.634], [-3.573, 5.106, 20.648], [-7.464, 2.385, 20.683], [-12.596, 2.374, 20.637], [-2.336, 2.384, 20.647], [-5.847, 2.039, 20.924], [-10.976, 2.032, 20.873], [-0.719, 2.026, 20.859], [-5.184, 4.751, 20.922], [-10.306, 4.744, 20.89], [-0.06, 4.741, 20.874]]}, "structure_relaxed_in_r2scan": {"lattice_angstrom": [[0.0, 5.44, 0.0], [-15.386, 0.0, 0.0], [7.238, 0.431, 39.983]], "species": ["B", "B", "B", "B", "B", "B", "B", "B", "B", "B", "B", "B", "Fe", "Fe", "Fe", "Fe", "Fe", "Fe", "B", "B", "B", "B", "B", "B", "B", "B", "B", "B", "B", "B", "B", "B", "B", "B", "B", "B", "B", "B", "B", "B", "B", "Fe", "B", "Fe", "Fe", "Fe", "Fe", "Fe", "Si", "Si", "Si", "Si", "Si", "Si", "Si", "Fe", "Si", "Si", "Si", "Si", "Si", "Si", "Si", "Si", "Si", "Si", "Si", "Si", "Si", "Si", "Si", "Si", "Si", "Si", "Si", "Si", "Si", "Si", "Si", "Si", "Si", "Si", "Si", "Si", "Si", "Si", "Si", "Si", "Si", "Si", "Si", "Si", "Si", "Si", "Si", "Si", "Si", "Si", "Si", "Si", "Si", "Si", "Si", "Si", "Si", "Si", "Si", "Si", "Si", "Si", "Si", "Si", "Si", "Si", "Si", "Si", "Si", "Si", "Si", "Si", "Si", "Si", "Si", "Si", "Si", "Si", "Si", "Si", "Si", "Si", "Si", "Si", "Si", "Si", "Si", "Si", "Si", "Si", "Si", "Si", "Si", "Si", "Si", "Si", "Si", "Si", "Si", "Si", "Si", "Si", "Si", "Si", "Si", "Si", "Fe", "Si", "Si", "Si", "Fe", "Si", "Si", "Si", "Si", "Fe", "Fe", "Fe", "Fe", "Fe", "Fe", "B", "B", "B", "B", "B", "B", "B", "B", "B", "B", "B", "B", "B", "B", "B", "B", "B", "B", "B", "B", "B", "B", "B", "B", "Fe", "Fe", "Fe", "Fe", "Fe", "Fe", "B", "B", "B", "B", "B", "B", "B", "B", "B", "B", "B", "B", "B", "B", "B", "B", "B", "B", "B", "B", "B", "B", "B", "B", "Fe", "Fe", "Fe", "Fe", "Fe", "Fe", "B", "B", "B", "B", "B", "B", "B", "B", "B", "B", "B", "B", "B", "B", "B", "B", "B", "B", "B", "B", "B", "B", "B", "B", "Fe", "Fe", "Fe", "Fe", "Fe", "Fe", "B", "B", "B", "B", "B", "B", "B", "B", "B", "B", "B", "B"], "cartesian_positions_angstrom": [[-9.804, 5.219, -17.808], [-10.489, 2.512, -17.8], [-4.666, 5.151, -17.768], [-5.364, 2.416, -17.769], [-0.212, 2.463, -17.732], [-14.91, 5.167, -17.724], [-3.053, 4.882, -17.608], [-1.824, 2.16, -17.592], [-6.967, 2.167, -17.594], [-8.198, 4.927, -17.56], [-12.084, 2.203, -17.571], [-13.306, 4.916, -17.559], [-3.72, 1.542, -17.18], [-6.302, 4.3, -17.145], [-8.856, 1.631, -17.215], [-1.17, 4.287, -17.132], [-13.959, 1.61, -17.117], [-11.424, 4.318, -17.146], [-10.758, 0.96, -16.794], [-9.51, 3.691, -16.784], [-4.444, 3.573, -16.752], [-5.604, 0.863, -16.728], [-0.45, 0.907, -16.693], [-14.672, 3.644, -16.663], [-2.783, 3.305, -16.596], [-2.116, 0.587, -16.576], [-7.861, 3.312, -16.556], [-7.3, 0.632, -16.471], [-12.4, 0.609, -16.479], [-12.998, 3.359, -16.454], [-9.842, 1.405, -15.417], [-10.37, 4.093, -15.309], [-5.366, 3.821, -15.104], [-4.582, 1.003, -15.091], [-0.37, 3.694, -14.985], [-2.025, 3.801, -15.044], [-13.251, 1.19, -15.023], [-14.945, 1.243, -15.024], [-2.952, 0.961, -15.025], [-6.995, 3.656, -14.979], [-12.043, 3.87, -15.013], [-3.718, 2.821, -14.982], [-7.819, 1.266, -14.545], [-6.323, 0.152, -14.899], [-1.17, 0.173, -14.926], [-8.824, 2.95, -14.931], [-11.364, 0.431, -14.801], [-13.917, 3.077, -14.787], [-3.8, 4.805, -14.015], [-5.815, 2.151, -13.935], [-1.617, 2.122, -13.937], [-8.147, 4.783, -13.589], [-14.965, 4.904, -13.527], [-12.249, 2.156, -13.476], [-9.702, 1.342, -13.409], [-10.623, 3.762, -13.415], [-12.704, 4.902, -13.323], [-3.795, 4.183, -11.7], [-5.708, 2.797, -11.644], [-1.895, 2.756, -11.652], [-9.582, 2.699, -11.487], [-7.663, 4.048, -11.45], [-15.326, 3.974, -11.42], [-13.426, 2.536, -11.402], [-11.654, 4.032, -11.343], [-5.743, 1.383, -9.732], [-3.832, 5.457, -9.713], [-1.911, 1.356, -9.718], [-7.698, 0.061, -9.626], [-9.656, 1.374, -9.56], [-0.012, 5.394, -9.569], [-11.532, 5.438, -9.504], [-13.479, 1.268, -9.478], [-5.762, 2.734, -7.772], [-1.938, 2.702, -7.753], [-3.84, 4.097, -7.762], [-7.671, 4.12, -7.708], [-9.588, 2.743, -7.658], [-13.477, 2.726, -7.646], [-0.032, 4.061, -7.653], [-11.531, 4.053, -7.628], [-13.473, 1.349, -5.748], [-9.596, 1.355, -5.76], [-5.753, 1.382, -5.81], [-1.941, 1.365, -5.795], [-11.534, 0.011, -5.749], [-7.668, 0.008, -5.766], [-3.849, -0.013, -5.797], [-0.019, 0.002, -5.756], [-11.539, 4.08, -3.846], [-7.693, 4.08, -3.846], [-3.846, 4.08, -3.846], [0.0, 4.08, -3.846], [-9.616, 2.72, -3.846], [-5.77, 2.72, -3.846], [-1.923, 2.72, -3.846], [-13.462, 2.72, -3.846], [-9.616, 1.36, -1.923], [-5.77, 1.36, -1.923], [-1.923, 1.36, -1.923], [-13.462, 1.36, -1.923], [-7.693, 0.0, -1.923], [-3.846, 0.0, -1.923], [0.0, 0.0, -1.923], [-11.539, 0.0, -1.923], [-7.693, 4.08, 0.0], [-3.846, 4.08, 0.0], [0.0, 4.08, 0.0], [-11.539, 4.08, 0.0], [-5.77, 2.72, 0.0], [-1.923, 2.72, 0.0], [-13.462, 2.72, 0.0], [-9.616, 2.72, 0.0], [-5.77, 1.36, 1.923], [-1.923, 1.36, 1.923], [-13.462, 1.36, 1.923], [-9.616, 1.36, 1.923], [-3.846, 0.0, 1.923], [0.0, 0.0, 1.923], [-11.539, 0.0, 1.923], [-7.693, 0.0, 1.923], [-3.846, 4.08, 3.846], [0.0, 4.08, 3.846], [-11.539, 4.08, 3.846], [-7.693, 4.08, 3.846], [-1.923, 2.72, 3.846], [-13.462, 2.72, 3.846], [-9.616, 2.72, 3.846], [-5.77, 2.72, 3.846], [-1.922, 1.35, 5.74], [-13.444, 1.374, 5.793], [-9.616, 1.358, 5.816], [-5.793, 1.361, 5.771], [0.028, 0.021, 5.726], [-11.533, -0.007, 5.795], [-7.708, -0.034, 5.799], [-3.867, 0.034, 5.731], [-1.941, 2.813, 7.561], [-15.377, 4.084, 7.602], [-7.7, 4.004, 7.721], [-3.847, 4.14, 7.644], [-13.45, 2.722, 7.743], [-5.717, 2.723, 7.697], [-11.544, 4.059, 7.73], [-9.655, 2.671, 7.806], [-15.416, 0.19, 9.325], [-1.881, 1.628, 9.537], [-7.758, 5.432, 9.564], [-3.691, 0.097, 9.525], [-5.842, 1.356, 9.613], [-13.454, 1.334, 9.667], [-11.617, 5.277, 9.743], [-9.722, 1.24, 9.73], [-3.341, 1.808, 11.763], [-1.248, 2.752, 11.496], [-0.405, 4.788, 11.398], [-5.852, 2.681, 11.566], [-2.736, 4.43, 11.531], [-4.867, 0.172, 11.512], [-7.42, 4.659, 11.727], [-13.886, 1.856, 11.956], [-11.572, 4.606, 12.064], [-9.743, 1.836, 12.046], [-4.225, 3.552, 13.022], [-1.688, 0.697, 12.876], [-6.752, 1.047, 13.054], [-14.559, 3.718, 12.994], [-9.286, 3.833, 13.006], [-11.886, 1.146, 13.065], [-7.757, 2.742, 12.659], [-12.675, 3.077, 13.066], [-2.264, 2.68, 13.288], [-13.583, 0.131, 13.133], [-8.576, 0.324, 13.114], [-11.024, 2.948, 13.212], [-10.203, 0.194, 13.245], [0.171, 0.381, 13.138], [-0.522, 2.315, 13.323], [-3.508, 5.487, 13.159], [-5.218, 5.323, 13.415], [-5.726, 2.558, 13.576], [-3.154, 3.321, 14.653], [-13.49, 3.412, 14.637], [-7.716, 0.65, 14.683], [-8.29, 3.335, 14.583], [-2.584, 0.619, 14.617], [-12.826, 0.66, 14.682], [-15.124, 3.002, 14.871], [-0.947, 0.299, 14.847], [-9.992, 3.108, 14.836], [-11.158, 0.402, 14.858], [-4.811, 2.974, 14.975], [-6.075, 0.268, 14.91], [-14.428, 5.121, 15.26], [-1.625, 2.365, 15.36], [-6.733, 2.33, 15.342], [-9.292, 5.109, 15.248], [-11.878, 2.432, 15.263], [-4.174, 5.05, 15.273], [-3.507, 1.747, 15.737], [-13.778, 1.814, 15.699], [-12.547, 4.525, 15.702], [-8.626, 1.8, 15.714], [-7.396, 4.479, 15.682], [-2.277, 4.481, 15.726], [-0.67, 4.22, 15.888], [-10.235, 1.552, 15.881], [-10.932, 4.256, 15.877], [0.002, 1.475, 15.904], [-5.105, 1.431, 15.953], [-5.792, 4.172, 15.946], [-7.69, 2.297, 17.188], [-12.823, 2.306, 17.151], [-2.562, 2.284, 17.188], [-8.354, 5.016, 17.15], [-13.496, 5.022, 17.154], [-3.227, 5.008, 17.168], [-4.842, 4.677, 17.411], [-9.975, 4.705, 17.369], [-15.111, 4.688, 17.367], [-6.073, 1.956, 17.413], [-11.198, 1.993, 17.368], [-0.942, 1.958, 17.401], [-9.309, 1.376, 17.808], [-14.43, 1.363, 17.815], [-4.178, 1.351, 17.833], [-6.747, 4.091, 17.822], [-11.872, 4.105, 17.791], [-1.612, 4.084, 17.822], [-8.64, 3.476, 18.209], [-13.766, 3.473, 18.197], [-3.515, 3.463, 18.211], [-7.413, 0.745, 18.218], [-12.537, 0.754, 18.19], [-2.28, 0.736, 18.221], [-5.787, 0.41, 18.45], [-10.913, 0.425, 18.413], [-0.653, 0.415, 18.426], [-5.141, 3.131, 18.442], [-10.267, 3.147, 18.421], [-0.006, 3.136, 18.421], [-7.703, 3.968, 19.703], [-12.829, 3.962, 19.684], [-2.575, 3.971, 19.684], [-8.347, 1.246, 19.7], [-13.475, 1.238, 19.682], [-3.222, 1.248, 19.693], [-4.847, 0.918, 19.924], [-9.975, 0.913, 19.904], [-15.102, 0.913, 19.902], [-6.08, 3.64, 19.925], [-11.2, 3.633, 19.902], [-0.946, 3.644, 19.899], [-9.309, 3.01, 20.314], [-14.434, 3.014, 20.296], [-4.185, 3.028, 20.3], [-6.744, 0.302, 20.33], [-11.868, 0.283, 20.295], [-1.611, 0.298, 20.303], [-8.628, 5.131, 20.759], [-13.765, 5.121, 20.73], [-3.516, 5.144, 20.717], [-7.415, 2.419, 20.752], [-12.547, 2.399, 20.726], [-2.288, 2.423, 20.716], [-5.797, 2.096, 20.974], [-10.926, 2.082, 20.935], [-0.666, 2.093, 20.923], [-5.129, 4.812, 20.962], [-10.246, 4.805, 20.943], [-0.002, 4.816, 20.96]]}}], "notes_on_the_results": {"notes": ["in 1 of its 4 cells the two crystals have mixed, so the interface isn't abrupt: the barrier there is that of the mixed layer found, and not of the contact's own crystal and face, and the interface energy includes the heat of that reaction, as far as this thin cell and short search let it go", "the search could add or remove atoms at the chemical potentials given, as if from a reservoir, and the interface energy includes what that gained; had the two crystals been their only source, with pure elements left over, the same cells would give 1.45 J/m², or less if those elements reacted in turn"]}, "run_times": ["structure search with the learned potential PET-MAD, 8 runs (134 to 375 atoms): 915 to 2,811 s each on 16 vCPUs (AMD EPYC).", "r²SCAN relaxation in our DFT code, 4 runs (181 to 271 atoms): 280 to 1,365 s each on 16 vCPUs (AMD EPYC, Intel Xeon).", "r²SCAN single point in our DFT code (262 atoms): 3,388 s on 16 vCPUs (Intel Xeon).", "r²SCAN single point in our DFT code, 3 runs (181 to 271 atoms): 140 to 304 s each on 16 vCPUs (AMD EPYC, Intel Xeon)."]}